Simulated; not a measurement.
{"formula": "K3Cu2MnCl9", "space_group": "P-3m1", "property": "relaxed structure and formation energy", "method": {"name": "r²SCAN+U (U = 3 eV on Cu and 1.7 eV on Mn)", "program": "dft", "known_error": "On oxides, oxysalts and halides of mono- and divalent Cu in our tests, each left out of the fit of its elements' energies, it missed measured formation enthalpies by 0.02 eV per atom on average. Its competing phases and elements may have used any of our builds. Put on one zero, their energies agreed within 0.13 meV per atom in nine of ten, but about one magnetic run in fifty ended in another state."}, "notes": ["A learned potential took the relaxation's first steps, and DFT finished it. No distortion of lower symmetry was looked for, except any that an order of spins or orbitals brings, so the crystal may be unstable against one.", "The hull is built from a list of measured and predicted phases of these elements, in the same method. Most of those were relaxed by a learned potential and then loosely by DFT, which in a few left the potential's cell as it was.", "The energies of the metals with a U, and of O₂, F₂ and Cl₂, each have a shift that is fitted to measured formation enthalpies.", "The states at the Fermi level are averaged over about 0.1 eV.", "A label such as K1 counts that element's sites, in the structure's order.", "The formation energy is relative to bcc K, Cu's fitted energy, Mn's fitted energy and Cl₂'s fitted energy.", "Our list of phases has no other structure of this formula, so none was compared.", "r²SCAN+U can choose the wrong magnetic order, or give one to a crystal that really has none."], "caution": "Some of these results are doubtful; see the notes after them.", "values": {"formation_energy_eV_per_atom": -1.5, "energy_above_hull_meV_per_atom": 43, "band_gap_eV": 0.0, "states_at_fermi_level_per_eV_per_atom": 0.15, "unenhanced_sommerfeld_coefficient_mJ_per_K2_per_mol_of_atoms": 0.35, "density_g_per_cm3": 2.96, "volume_Å3_per_atom": 23.12, "magnetic_order": "ferrimagnetic", "kind_of_order_is_decided_in_this_method": true, "net_moment_μB_per_formula_unit": 3.0, "dimensions_of_bonding": 3, "is_polar": false, "nearest_neighbours_Å": {"Cu–Cl": 2.4, "Mn–Cl": 2.45, "K–Cl": 3.39}, "neighbours": {"K1": "12 Cl (6 at 3.44 and 6 at 3.45 Å) [KCl₁₂ cuboctahedron]", "K2": "12 Cl (3 at 3.39, 6 at 3.44 and 3 at 3.50 Å) [KCl₁₂ cuboctahedron]", "Cu": "6 Cl (3 at 2.40 and 3 at 2.46 Å) [CuCl₆ octahedron]", "Mn": "6 Cl at 2.45 Å [MnCl₆ octahedron]", "Cl1": "2 Cu at 2.40 Å (180° apart) and 4 K (2 at 3.39 and 2 at 3.44 Å)", "Cl2": "1 Mn at 2.45 Å, 1 Cu at 2.46 Å (Mn–Cl–Cu 179°) and 4 K (2 at 3.44, 1 at 3.45 and 1 at 3.50 Å)"}, "lowest_mixture_of_other_formulas": [{"formula": "KCuCl3", "space_group": "P2_1/c", "share_of_atoms": 0.667, "formation_energy_eV_per_atom": -1.361, "structure_is_from": "the Materials Project"}, {"formula": "KMnCl3", "space_group": "Pnma", "share_of_atoms": 0.333, "formation_energy_eV_per_atom": -1.909, "structure_is_from": "the Materials Project"}], "energy_above_that_mixture_meV_per_atom": 43}, "structure": {"cell": {"a": 6.889, "c": 8.439}, "sites": [["K", "1a", 0, 0, 0], ["K", "2d", "1/3", "2/3", 0.3256], ["Cu", "2d", "1/3", "2/3", 0.8398], ["Mn", "1b", 0, 0, 0.5], ["Cl", "3e", 0.5, 0, 0], ["Cl", "6i", 0.1676, 0.8324, 0.6673]], "relaxed_in": "r²SCAN+U (U = 3 eV on Cu and 1.7 eV on Mn)", "before_relaxation": {"source": "a calculated one from the Alexandria database", "space_group": "P-3m1", "cell": {"a": 6.933, "c": 8.485}, "sites": [["K", "1a", 0, 0, 0], ["K", "2d", "1/3", "2/3", 0.3221], ["Cu", "2d", "1/3", "2/3", 0.8408], ["Mn", "1b", 0, 0, 0.5], ["Cl", "3e", 0.5, 0, 0], ["Cl", "6i", 0.1648, 0.8352, 0.6634]]}}, "notes_on_the_results": {"notes": ["Through its 6 Cl, Cu shares corners with 3 Cu (Cu–Cl–Cu 180°) and 3 Mn. Through its 6 Cl, Mn shares corners with 6 Cu. That count leaves out K.", "Occupations of the d shells' natural orbitals, out of 1 for each spin, with U = 3 eV on Cu and 1.7 eV on Mn: Cu, majority 1.00 × 3, 0.99 × 2 and minority 1.00 × 3, 0.80 × 2; Mn, majority 1.00 × 3, 0.91 × 2 and minority 0.14 × 2, 0.04 × 3.", "The electrons with a U may settle in several states, and this is the lowest that a search found in this cell.", "Its Fermi level lies about 1.0 eV below a gap of about 2.4 eV, with 2 holes between them for every 15 atoms.", "The crystal comes out as a metal with its U, which suits insulators: a U favours moments, and an order of charges or orbitals that would open a gap can be missed."]}, "run_times": {"relaxation_and_ground_state": ["The learned potential PET-OMat, first guess at the structure, which DFT may not use (15 atoms): 6 s on 4 vCPUs (Intel Xeon).", "r²SCAN+U single point (15 atoms, 36 k-points, spin-polarised): 54 s on 4 vCPUs (Intel Xeon).", "r²SCAN+U search for the lowest filling of the orbitals, 2 runs (15 atoms, 9 k-points, spin-polarised, light settings): 16 s to 3.0 min each on 4 vCPUs (Intel Xeon).", "r²SCAN+U single point, 14 runs (15 atoms, spin-polarised): from 9 s (18 k-points, light settings) to 1.7 min (36 k-points) on 4 vCPUs (Intel Xeon), summing to 9.9 min.", "r²SCAN+U single point, 13 runs (spin-polarised): from 11 s (15 atoms, 72 k-points, light settings) to 97 s (30 atoms, 196 k-points) on 16 vCPUs (Intel Xeon), summing to 8.6 min.", "r²SCAN+U relaxation (15 atoms, 144 k-points, spin-polarised, 5 steps): 25 s on 16 vCPUs (Intel Xeon).", "r²SCAN+U single point with band energies, 2 runs (15 atoms, 392 k-points, spin-polarised): 12 s (bands at 19 k-points) and 24 s (bands at 104 k-points) on 16 vCPUs (AMD EPYC).", "Together these used 3.5 vCPU-hours."]}}